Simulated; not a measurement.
{"formula": "Sc4ZrCo", "space_group": "P4/mmm", "property": "magnetic ground state among collinear orders", "method": {"name": "r²SCAN", "program": "dft", "known_error": "On metals of V to Ni other than oxides and halides in our tests, it told rightly whether a magnet has a net moment or is an antiferromagnet in 82 of 96, made strong magnets' net moments 14% too large on average, and gave moments to 13 of 22 that have no magnetic order. Its competing phases and elements may have used any of our builds. Put on one zero, their energies agreed within 0.13 meV per atom in nine of ten, but about one magnetic run in fifty ended in another state."}, "notes": ["The moments are spins alone, and a site's is that within a sphere whose radius is about 0.4 of its atom's shortest bond.", "A label such as Sc1 counts that element's sites, in the structure's order.", "The polarisation is averaged over about 0.1 eV.", "Moments that are too large can reverse the polarisation's sign, as they do in iron.", "r²SCAN puts the magnetic metals Cr, Fe and Co too low in energy beside many of their compounds, so one that has been made can seem unstable, most of all where that element is among its competing phases.", "In our tests r²SCAN made most magnetic metals' net moments too large, a few by over half. A weak moment can be several times too large, and even a large one may not be real."], "caution": "Some of these results are doubtful; see the notes after them.", "structure": {"cell": {"a": 3.193, "c": 12.821}, "sites": [["Sc", "2g", 0, 0, 0.3819], ["Sc", "2h", 0.5, 0.5, 0.1763], ["Zr", "1a", 0, 0, 0], ["Co", "1d", 0.5, 0.5, 0.5]], "relaxed_in": "r²SCAN", "starting_structure": "a calculated one from the Alexandria database"}, "values": {"magnetic_order": "ferromagnetic", "kind_of_order_is_decided_in_this_method": false, "net_moment_μB_per_formula_unit": 1.05, "magnetisation_T": 0.093, "site_moments_μB": {"Sc1": -0.14, "Sc2": 0.08, "Co": 1.4}, "spin_polarisation_at_fermi_level_percent": 28, "list_of_orders": [{"order": "parallel spins", "energy_meV_per_magnetic_atom": 0}, {"order": "spins opposed in none of the Co–Co pairs at 3.19 Å, none at 4.52 Å and all at 12.82 Å", "energy_meV_per_magnetic_atom": 2.6}, {"order": "spins opposed in 1/4 of the Co–Co pairs at 3.19 Å, half at 4.52 Å and none at 12.82 Å", "energy_meV_per_magnetic_atom": 87}, {"order": "spins opposed in half of the Co–Co pairs at 3.19 Å, all at 4.52 Å and all at 12.82 Å", "energy_meV_per_magnetic_atom": 113}, {"order": "spins opposed in all of the Co–Co pairs at 3.19 Å, none at 4.52 Å and all at 12.82 Å", "energy_meV_per_magnetic_atom": 187}]}, "ground_state": {"method": "r²SCAN", "program": "dft", "energy_above_hull_meV_per_atom": 36}, "notes_on_the_results": {"notes": ["By their coarse meshes of k-points, the list's energies can be several meV off.", "The magnetic order is undecided, since the lowest states are too close to rank with confidence. One of them has opposed spins and no net moment, and the values are for another.", "This is the lowest state found from nine collinear starts. The list's distances and energies, per Co, are from rougher runs with fewer k-points, on the structure relaxed from parallel spins. With the two compared states relaxed and with the full k-points, the best other state lies 1.2 meV per Co higher. The list leaves out further states, from +121 up."]}}